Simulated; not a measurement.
{"formula": "BaMg2OsH8", "space_group": "P4_2/mmc", "property": "refractive index and optical absorption", "method": {"name": "r²SCAN by independent particles, moved to HSE06's gap, without excitons, local fields, phonons or spin–orbit coupling", "program": "dft", "known_error": "In our tests on 54 crystals with direct gaps over 1.2 eV, it missed the refractive index measured below the gap by 3% on average, while Abbe numbers were about a quarter too high, and absorption near the edge was often only half the measured."}, "notes": ["If p, d or f levels of Os form a band edge, spin–orbit coupling mixes them, which can brighten a weak or forbidden transition, though not one that parity forbids, and can shrink the spread between polarisations.", "If this gap lies between the filled and the empty d levels of Os, excitations within that shell can absorb light far below it.", "The onsets share the error of HSE06's gap. In our tests on 13 compounds of Ru, Rh or Os without moments, to which it gave under 2.3 eV, HSE06's gap was always wider than the measured one, by 0.35 eV on average.", "Coordinates of k are in the reciprocal axes of the conventional cell.", "The remaining notes are on the crystal's structure and ground state.", "The gap in r²SCAN is typically 20 to 30% too narrow, by our tests."], "caution": "Some of these results are doubtful; see the notes after them.", "structure": {"cell": {"a": 4.964, "c": 10.809}, "sites": [["Ba", "2c", 0, 0.5, 0], ["Mg", "4i", 0, 0.5, 0.3604], ["Os", "2e", 0, 0, 0.25], ["H", "4g", 0, 0, 0.0936], ["H", "4k", 0.2498, 0.5, 0.5], ["H", "8n", 0.2436, 0.2436, 0.25]], "relaxed_in": "r²SCAN", "starting_structure": "a measured one from the Crystallography Open Database"}, "values": {"refractive_index_at_long_wavelengths": 2.04, "electronic_permittivity": 4.16, "refractive_index_at_589_nm": 2.09, "refractive_index_at_589_nm_by_polarisation": {"across c": 2.08, "along c": 2.13}, "birefringence_at_long_wavelengths": 0.047, "birefringence_at_589_nm": 0.058, "abbe_number": 26, "onset_of_direct_absorption_at_1_per_μm_eV": 4.23, "onset_above_band_gap_eV": 0.92, "onset_of_direct_absorption_at_10_per_μm_eV": 4.93, "direct_absorption_at_589_nm_per_μm": 0, "efficiency_of_an_ideal_solar_cell_0.5_μm_thick_by_direct_absorption_percent": 0.3}, "ground_state": {"method": "r²SCAN", "program": "dft", "energy_above_hull_meV_per_atom": 0, "magnetic_order": "none"}, "notes_on_the_results": {"notes": ["Every transition is moved up by 0.83 eV, which makes the least direct gap 3.49 eV, as in HSE06. The band gap in HSE06 is 3.31 eV, and without phonons nothing is absorbed between the two.", "The transition across r²SCAN's least direct gap, at a point near k = (0.5, 0.5, 0.25), is weak: its Kane energy 2|p|²/m is 0.05 eV, as a mean over polarisations (0.08 across c and 0.00 along c). That is summed over the 2 transitions within about 0.03 eV of the lowest. The first transition at that point whose mean Kane energy is 1 eV or more lies 2.93 eV higher.", "Direct absorption that is under 1 per μm, but can still matter in a thick piece, begins at the least direct gap of 3.49 eV.", "Some polarisation reaches 1 per μm at 4.18 eV, and at 4.30 eV all of them do, a spread of 0.12 eV. By axis, it is first reached at 4.18 eV across c and 4.30 eV along c.", "Up to 10 eV, the mean ε₂, smoothed, has a peak of 7.2 at 7.5 eV.", "Spin–orbit coupling, which is left out, narrows the least direct gap by 0.22 eV, and may move the onsets by as much."]}, "run_times": {"this_property": ["HSE06 single point with band energies (24 atoms, 75 k-points, bands at 7 k-points): 29 s on 16 vCPUs (AMD EPYC).", "r²SCAN single point with independent-particle optics, 2 runs (24 atoms, 64 k-points): 14 s (1 k-point for the optics, 56 empty bands) and 4.7 min (83 empty bands) on 4 vCPUs (AMD EPYC).", "Together these used 27 vCPU-minutes."]}}